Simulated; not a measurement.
{"formula": "KIO3", "space_group": "R3c", "property": "spin–orbit splittings at the band edges", "method": {"name": "r²SCAN with spin–orbit coupling", "program": "dft", "known_error": "In our tests on 11 semiconductors with no atom heavier than tellurium, r²SCAN's split-off energies were typically 5% under the measured ones (in Carrier and Wei, arXiv:cond-mat/0403409), while its gaps are usually too narrow, and its spin splittings have had only one test against measurement (Sakano et al., arXiv:1205.3005)."}, "notes": ["The bands, and so the gap, were made self-consistent with spin–orbit coupling, with no atom moved.", "Coordinates of k are in the reciprocal axes of the conventional cell.", "The remaining notes are on the crystal's structure and ground state.", "The gap in r²SCAN is typically 20 to 30% too narrow, by our tests.", "With spin–orbit coupling a gap in r²SCAN is usually too narrow, so it needn't be nearer the real one than the gap without."], "values": {"r²SCAN_gap_without_the_coupling_eV": 3.32, "r²SCAN_gap_with_the_coupling_eV": 3.1, "valence_top_at": "near k = (0.04, 0, 0.01)", "conduction_bottom_at": "near k = (0.04, 0, 0.01)", "valence_spin_splitting_meV": 34, "valence_spin_splitting_coefficient_α_eV_Å": 0.37, "conduction_spin_splitting_meV": 69, "conduction_spin_splitting_coefficient_α_eV_Å": 0.74}, "measured": ["Measured on KIO3 (P1): optical gap 4.02 eV (single crystal, 298 K, optical absorption edge)."], "structure": {"cell": {"a": 6.295, "c": 15.536}, "sites": [["K", "6a", 0, 0, 0], ["I", "6a", 0, 0, 0.2496], ["O", "18b", 0.047, 0.4632, 0.4711]], "relaxed_in": "r²SCAN", "starting_structure": "a calculated one from the Materials Project"}, "ground_state": {"method": "r²SCAN", "program": "dft", "energy_above_hull_meV_per_atom": 0, "magnetic_order": "none"}, "notes_on_the_results": {"notes": ["Without the coupling, neither edge is a threefold level that lies clear of the other bands, so no split-off energy is given.", "Spins at the valence edge: the band's two branches lie 34 meV apart. The edge lies 0.048 Å⁻¹ from Γ, where time reversal makes them meet, and 9.3 meV higher than the band there. Near Γ they part by 2αk, with a linear coefficient α of 0.37 eV Å across [0 0 1] and next to nothing along it. The spins circle round the point at right angles to k, in Rashba's pattern. Their component along any one axis makes up at most 50% of their squared length, with each direction of k weighted by its splitting squared. By the same measure, Rashba's pattern makes up 100%.", "Spins at the conduction edge: the band's two branches lie 69 meV apart. The edge lies 0.048 Å⁻¹ from Γ, where time reversal makes them meet, and 19 meV lower than the band there. Near Γ they part by 2αk, with a linear coefficient α of 0.74 eV Å across [0 0 1] and next to nothing along it. The two branches carry next to no spin. What they have is about 1% of a full spin, and its share on one axis, 50%, doesn't count."]}, "run_times": {"this_property": ["r²SCAN+SOC single point with band energies (10 atoms, 4×4×4 k-mesh, with a search for the band edges over many further k-points): 13 s on 16 vCPUs (AMD EPYC)."]}}